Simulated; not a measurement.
{"formula": "Rb3NdDy2S6", "space_group": "C2/m", "property": "Bader charges", "method": {"name": "r²SCAN+rVV10, with Bader's analysis of the density", "program": "our DFT code", "known_error": "In our tests on ten compounds of lanthanides with 4f in the core, our DFT code's charge on the lanthanide was 0.03 to 0.08 e higher than VASP's, and no other element's differed by more."}, "notes": ["A Bader charge is not an oxidation state: in a salt it's usually smaller, and in an alloy it also counts how the atoms share the space.", "Our own script averages the atoms' charges, and gives any maximum of the density on a bond between two like atoms of a non-metal or metalloid to those atoms.", "The remaining notes are on the crystal's structure and ground state.", "Nd and Dy are calculated as trivalent, with their 4f electrons held in the core, so those moments and levels are left out. Their PAW files are pslibrary's, regenerated with an added f projector that was set by agreement with VASP.", "The gap in r²SCAN+rVV10 is usually too narrow, but the 4f levels that are left out, above all Pr's and Tb's, can really lie inside a wide gap, and make the real one narrower still."], "structure": {"cell": {"a": 7.084, "b": 12.269, "c": 7.976, "beta": 107.23}, "sites": [["Rb", "2a", 0, 0, 0], ["Rb", "4g", 0, 0.335, 0], ["Nd", "2d", 0, 0.5, 0.5], ["Dy", "4h", 0, 0.1668, 0.5], ["S", "4i", 0.2229, 0, 0.6954], ["S", "8j", 0.2365, 0.3289, 0.6959]], "relaxed_in": "r²SCAN+rVV10", "starting_structure": "a calculated one from the Alexandria database"}, "values": {"mean_charges_e": {"Rb": 0.8, "Nd": 1.96, "Dy": 1.97, "S": -1.38}, "mean_basin_volumes_Å3": {"Rb": 27.3, "Nd": 19.1, "Dy": 15.9, "S": 33.0}}, "ground_state": {"method": "r²SCAN+rVV10", "program": "our DFT code", "energy_above_hull_meV_per_atom": 3, "magnetic_order_without_4f_moments": "none"}, "run_times": {"this_property": ["Our DFT code, r²SCAN+rVV10 single point with Bader charges (12 atoms, 108 k-points): 14 s on 16 vCPUs (Intel Xeon)."]}}